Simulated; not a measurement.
{"formula": "C15H12CrN2O2S2", "space_group": "P-1", "property": "orbital make-up of the electronic states", "method": {"name": "r²SCAN+rVV10, with Löwdin's projections of the states", "program": "our DFT code", "known_error": "In our tests on 61 crystals, our DFT code and VASP agreed within 0.05 eV on a centre and 1 point on a share nine times in ten, but another choice of orbitals often changes a share by 10 to 60% of itself, and typically moves a centre by 0.1 eV, or by 0.3 for an early metal's d and 0.7 for a metal's p."}, "notes": ["Our DFT code projects the states on free atoms' orbitals, made orthogonal by Löwdin's method, and our own script averages over energy, so counts and shares are approximate.", "A shell's centre is the mean energy of the middle 80% of its filled states, over all its element's atoms, and its marks are the means around their 10% and 90% points. Its count includes its share of the bonds, so a formally empty shell has one too.", "What a shell has below the lowest energy that is counted, as in the 2s bands of N, O and F, is left out, so its count can be short.", "Energies are from the valence-band top, and states are counted down to −12 eV. A shell may have gaps between its marks, so its centre is a mean and needn't be a level. Weight in a distant band can pull a mark far out, and the centre too.", "The shares of the highest filled and the lowest empty state are means over any states that are degenerate with them. Those within 0.3 eV can differ, since a flatter band nearby can outweigh that state.", "The rest of the states lies in shells that aren't named, such as most elements' outer s, or in no orbital, as between the atoms. Most metals' empty p shells aren't projected on, so their neighbours' counts and shares take in part of that weight.", "The remaining notes are on the crystal's structure and ground state.", "In a crystal of molecules, the gap in r²SCAN+rVV10 was typically 35 to 45% narrower than by G₀W₀ in our tests."], "values": {"filled_shells": {"N 2p": {"electrons_per_atom": 3.5, "centre_eV": -3.74, "lower_mark_eV": -8.0, "upper_mark_eV": -0.5}, "H 1s": {"electrons_per_atom": 0.7, "centre_eV": -6.19, "lower_mark_eV": -9.7, "upper_mark_eV": -3.7}, "Cr 3d": {"electrons_per_atom": 5.2, "centre_eV": -1.42, "lower_mark_eV": -6.0, "upper_mark_eV": 0.0}, "C 2p": {"electrons_per_atom": 2.7, "centre_eV": -5.17, "lower_mark_eV": -9.2, "upper_mark_eV": -1.7}, "O 2p": {"electrons_per_atom": 4.5, "centre_eV": -6.11, "lower_mark_eV": -8.9, "upper_mark_eV": -2.9}, "S 3p": {"electrons_per_atom": 3.5, "centre_eV": -4.7, "lower_mark_eV": -8.8, "upper_mark_eV": -1.7}}, "shares_within_0.3_eV_of_the_valence_band_top_percent": {"Cr 3d": 53, "C 2p": 13, "N 2p": 13, "O 2p": 11, "S 3p": 7, "the rest": 3}, "shares_within_0.3_eV_of_the_conduction_band_bottom_percent": {"S 3p": 60, "Cr 3d": 12, "N 2p": 10, "C 2p": 9, "O 2p": 1, "the rest": 7}, "shares_of_the_highest_filled_state_percent": {"Cr 3d": 62, "C 2p": 15, "O 2p": 14, "N 2p": 3, "S 3p": 1, "H 1s": 1, "the rest": 4}, "shares_of_the_lowest_empty_state_percent": {"S 3p": 61, "Cr 3d": 11, "N 2p": 10, "C 2p": 9, "O 2p": 1, "the rest": 7}}, "structure": {"cell": {"a": 7.618, "b": 9.679, "c": 11.526, "alpha": 67.3, "beta": 85.83, "gamma": 67.87}, "sites": [["N", "2i", 0.0101, 0.1194, 0.3624], ["N", "2i", 0.0387, 0.7685, 0.8588], ["H", "2i", 0.0347, 0.5371, 0.2809], ["H", "2i", 0.1293, 0.2232, 0.9426], ["H", "2i", 0.1446, 0.4067, 0.0409], ["H", "2i", 0.1661, 0.3848, 0.5355], ["H", "2i", 0.2739, 0.1572, 0.4408], ["H", "2i", 0.291, 0.5672, 0.73], ["H", "2i", 0.3533, 0.5507, 0.0346], ["H", "2i", 0.4307, -0.0011, 0.8967], ["H", "2i", 0.4541, 0.0968, 0.6469], ["H", "2i", 0.426, 0.4001, 0.8659], ["H", "2i", 0.4814, 0.407, 0.7126], ["H", "2i", 0.4866, 0.3011, 0.4335], ["Cr", "2i", 0.0683, 0.1365, 0.7371], ["C", "2i", 0.0553, 0.1984, 0.2484], ["C", "2i", 0.0889, 0.3545, 0.7326], ["C", "2i", 0.1213, 0.874, 0.1596], ["C", "2i", 0.1327, 0.7522, 0.3827], ["C", "2i", 0.1766, 0.2284, 0.8508], ["C", "2i", 0.1944, 0.3131, 0.6356], ["C", "2i", 0.1964, 0.2709, 0.2415], ["C", "2i", 0.221, 0.3816, 0.127], ["C", "2i", 0.2944, 0.242, 0.3519], ["C", "2i", 0.3357, 0.1106, 0.8265], ["C", "2i", 0.3466, 0.1619, 0.6939], ["C", "2i", 0.3381, 0.4632, 0.1239], ["C", "2i", 0.4115, 0.3236, 0.3477], ["C", "2i", 0.4342, 0.4796, 0.7699], ["C", "2i", 0.4356, 0.4359, 0.2335], ["O", "2i", 0.2442, 0.8804, 0.0947], ["O", "2i", 0.2642, 0.6786, 0.4556], ["S", "2i", 0.1526, 0.9522, 0.6381], ["S", "2i", 0.1929, 0.8537, 0.8388]], "relaxed_in": "r²SCAN+rVV10", "starting_structure": "a measured one from the Crystallography Open Database"}, "ground_state": {"method": "r²SCAN+rVV10", "program": "our DFT code", "energy_above_hull_meV_per_atom": 306, "magnetic_order": "none"}, "notes_on_the_results": {"notes": ["The remaining notes are on the crystal's structure and ground state.", "Its volume ends 5% smaller than in the measured structure from which it began. The calculation leaves out thermal and zero-point expansion."]}, "run_times": {"this_property": ["Our DFT code, r²SCAN+rVV10 single point with density of states (68 atoms, 36 k-points, 336-point k-mesh for the density of states): 8.1 min on 16 vCPUs (Intel Xeon)."]}}